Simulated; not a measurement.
{"formula": "K2MgZr2Se6", "space_group": "C2/m", "property": "electric field gradients and quadrupole couplings", "method": {"name": "r²SCAN+rVV10", "program": "dft", "known_error": "In our tests on 74 crystals, 83 quadrupole couplings of various elements lay typically 10% from the measured ones, and within 25% four times in five, though small ones can be far off."}, "notes": ["The gradients are for atoms at rest. Vzz is the tensor's principal value of largest size. A coupling is the size of eQVzz/h, for the isotope's tabulated quadrupole moment Q (Stone, IAEA, INDC(NDS)-0833, 2021). A site's number counts its element's sites in the structure's order.", "The remaining notes are on the crystal's structure and ground state.", "The gap in r²SCAN+rVV10 is typically 20 to 30% too narrow, by our tests."], "caution": "Some of these results are doubtful; see the notes after them.", "structure": {"cell": {"a": 6.744, "b": 11.696, "c": 8.02, "beta": 106.05}, "sites": [["K", "4g", 0, 0.1647, 0], ["Mg", "2c", 0, 0, 0.5], ["Zr", "4h", 0, 0.333, 0.5], ["Se", "4i", 0.2765, 0, 0.3022], ["Se", "8j", 0.2348, 0.1687, 0.6973]], "relaxed_in": "r²SCAN+rVV10", "starting_structure": "a calculated one from the Alexandria database"}, "values": {"sites": {"K": {"Vzz_1e21_V_per_m2": -1.79, "asymmetry": 0.04, "isotope": "39K", "quadrupole_coupling_size_MHz": 2.6, "highest_NQR_line_MHz": 1.3}, "Mg": {"Vzz_1e21_V_per_m2": -0.152, "asymmetry": 0.3, "Vzz_axis": "at 59° to its shortest bond (to Se)", "isotope": "25Mg", "quadrupole_coupling_size_MHz": 0.733, "highest_NQR_line_MHz": 0.216}, "Zr": {"Vzz_1e21_V_per_m2": -0.83, "asymmetry": 0.35, "isotope": "91Zr", "quadrupole_coupling_size_MHz": 3.52, "highest_NQR_line_MHz": 1.03}, "Se1": {"Vzz_1e21_V_per_m2": 0.98, "asymmetry": 0.87}, "Se2": {"Vzz_1e21_V_per_m2": -1.18, "asymmetry": 0.98}}}, "ground_state": {"method": "r²SCAN+rVV10", "program": "dft", "energy_above_hull_meV_per_atom": 0, "magnetic_order": "none"}, "notes_on_the_results": {"notes": ["Where the asymmetry is near 1, Vzz's sign and axis say little."]}, "run_times": {"this_property": ["r²SCAN+rVV10 single point with electric field gradients (11 atoms, 180 k-points): 14 s on 16 vCPUs (Intel Xeon)."]}}